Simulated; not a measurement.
{"material": "amorphous Hf₀.₈Sc₀.₂O₁.₉ on GaN", "family": "amorphous insulators on GaN and silicon carbide", "design": {"channel": "GaN", "host": "Hf", "guest": "Sc", "share": 0.2, "nitrogen": 0}, "what": "one cell of amorphous Hf₀.₈Sc₀.₂O₁.₉", "formula": "Hf24Sc6O57", "method": "Quenched from the melt with the learned potential PET-MAD, which also gave the vibrations, and relaxed with its cell in r²SCAN (our DFT code). The gap with vibrations is from one snapshot, so its difference from the gap at rest is noisy. A gap is at Γ. It passes over one filled level for every 20 anions, and up to as many empty ones that are spread over fewer than ten atoms. The optical permittivity is from r²SCAN in VASP.", "check_against_measurements": {"summary": "Barriers for holes were compared with 18 photoemission values from three groups, mostly of simple oxides on GaN. A change of insulator within one group's values was 0.63 eV off, against 1.03 eV for predicting no change, but among the metal oxides alone it was hardly better than predicting no change. Barriers for electrons failed the same check (1.6 eV off, no better than no change), and oxynitrides, the interface's own dipole and the other properties are unchecked.", "properties": {"barrier for holes": {"bar": "missed, with an error in a change of 0.63 eV, where 0.5 was allowed and predicting no change gives 1.03", "least_change_taken_as_resolved": "0.65 eV"}}, "failed": {"barrier for electrons": "an error in a change of 1.63 eV, against a bar of 0.50 and 1.60 for predicting no change"}}, "known_limit": "Against 12 measured cases on GaN and SiC, ten of this method's conduction edges were within about 0.8 eV, as often high as low. MgO's was about 3 eV too low, and that of an oxide of Al and Ti 1.5 eV too high. So a change in the barrier for electrons between insulators was no better than predicting none.", "caveats": ["By our own rule, a cell is partly crystallised if its cations' strongest Bragg peak is over half a perfect crystal's. Glassy ones have 0.15 to 0.4 of it, and some lie between.", "The hybrid's gaps of these glasses can miss those of real films by about 2 eV either way. Silica's is 9.9 eV against a measured 8.9 (Afanas'ev and Stesmans, 2000), and MgO's barriers on GaN are 2.3 eV for holes and 0.1 for electrons, against a measured 1.2 and 2.8 (Supardan and colleagues, 2019)."], "quench_ps": 14.1, "partly_crystallised": false, "density_g_cm3": 7.486, "optical_permittivity_zz": 3.74, "gap_ev": {"r2scan": 4.714, "hse06": 5.778, "dielectric_dependent_pbe0": 6.693, "dielectric_dependent_pbe0_with_vibrations": 6.474}, "cations": {"Hf": {"anions_around": 6.083, "median_bond_angstrom": 2.078}, "Sc": {"anions_around": 6.167, "median_bond_angstrom": 2.115}}, "largest_force_left_ev_angstrom": 0.02, "structure_from_learned_potential": {"lattice_angstrom": [[10.709, 0.0, 0.0], [0.0, 10.709, 0.0], [0.0, 0.0, 10.709]], "sites_fractional": [["O", 0.4839, 0.1232, 0.4024], ["Hf", 0.4722, 0.5184, 0.9645], ["O", 0.6662, 0.6393, 0.7032], ["O", 0.5127, 0.355, 0.7], ["Hf", 0.6338, 0.2608, 0.7933], ["O", 0.6573, 0.1344, 0.9493], ["O", 0.7135, 0.1384, 0.2102], ["O", 0.9685, 0.0845, 0.1382], ["Hf", 0.5469, 0.7703, 0.7665], ["O", 0.1251, 0.9233, 0.0849], ["Hf", 0.3286, 0.8176, 0.5092], ["Hf", 0.8345, 0.5645, 0.7484], ["O", 0.3923, 0.8777, 0.334], ["O", 0.9497, 0.6791, 0.6467], ["Sc", 0.6669, 0.2756, 0.0983], ["Hf", 0.6638, 0.9748, 0.2828], ["O", 0.7949, 0.9008, 0.1514], ["Hf", 0.3002, 0.9875, 0.19], ["O", 0.2335, 0.2377, 0.4587], ["O", 0.832, 0.91, 0.6827], ["O", 0.4598, 0.4112, 0.456], ["O", 0.1206, 0.7331, 0.8662], ["Hf", 0.0544, 0.6648, 0.4807], ["O", 0.1513, 0.9916, 0.3175], ["O", 0.2279, 0.702, 0.3857], ["Sc", 0.5023, 0.0475, 0.5759], ["Hf", 0.0526, 0.0693, 0.9678], ["O", 0.1472, 0.9748, 0.8239], ["O", 0.6429, 0.8883, 0.8829], ["O", 0.8245, 0.6499, 0.9174], ["O", 0.0229, 0.0039, 0.5994], ["Hf", 0.1501, 0.0754, 0.4805], ["Hf", 0.0239, 0.856, 0.7239], ["O", 0.8642, 0.0126, 0.3526], ["Hf", 0.8384, 0.0448, 0.5461], ["O", 0.4557, 0.6013, 0.8003], ["O", 0.2951, 0.1853, 0.1944], ["Hf", 0.5358, 0.5137, 0.6153], ["O", 0.9783, 0.5212, 0.382], ["O", 0.9441, 0.7136, 0.1301], ["O", 0.3082, 0.0034, 0.5507], ["O", 0.7823, 0.3846, 0.781], ["O", 0.9926, 0.497, 0.8355], ["Hf", 0.1896, 0.3504, 0.1169], ["O", 0.2513, 0.4137, 0.2915], ["O", 0.668, 0.9939, 0.4778], ["O", 0.9092, 0.1529, 0.8752], ["O", 0.7383, 0.5639, 0.2064], ["Sc", 0.7466, 0.7239, 0.1058], ["O", 0.1706, 0.5012, 0.5229], ["Hf", 0.6338, 0.4687, 0.3303], ["Hf", 0.3179, 0.5407, 0.4128], ["O", 0.3181, 0.8001, 0.105], ["O", 0.8387, 0.3405, 0.0706], ["O", 0.3176, 0.035, 0.9982], ["O", 0.972, 0.1976, 0.4579], ["O", 0.7835, 0.3499, 0.3095], ["O", 0.0546, 0.4863, 0.078], ["Hf", 0.4976, 0.0153, 0.9409], ["Hf", 0.0071, 0.6316, 0.9716], ["O", 0.5794, 0.3697, 0.9511], ["O", 0.11, 0.2496, 0.9769], ["Sc", 0.0876, 0.3635, 0.4213], ["Hf", 0.973, 0.8941, 0.22], ["Hf", 0.2431, 0.8561, 0.9388], ["Hf", 0.3949, 0.2642, 0.3386], ["O", 0.933, 0.9135, 0.9004], ["Hf", 0.7872, 0.0087, 0.8403], ["O", 0.315, 0.4573, 0.0288], ["O", 0.9808, 0.7932, 0.375], ["O", 0.1634, 0.7927, 0.6016], ["Sc", 0.9074, 0.4751, 0.2154], ["O", 0.6818, 0.5051, 0.5048], ["Sc", 0.9394, 0.3359, 0.9174], ["O", 0.5527, 0.6673, 0.0467], ["O", 0.4666, 0.5867, 0.2892], ["O", 0.494, 0.8599, 0.6154], ["O", 0.4112, 0.6429, 0.5503], ["Hf", 0.8898, 0.1905, 0.2721], ["Hf", 0.4684, 0.7484, 0.206], ["O", 0.6365, 0.7872, 0.2666], ["O", 0.5051, 0.1023, 0.766], ["O", 0.0348, 0.3141, 0.243], ["O", 0.7434, 0.1367, 0.685], ["O", 0.5352, 0.3395, 0.2246], ["O", 0.5103, 0.9758, 0.1391], ["O", 0.4104, 0.8579, 0.8621]]}, "structure_after_r2scan": {"lattice_angstrom": [[10.637, -0.053, 0.056], [-0.053, 11.032, -0.152], [0.056, -0.152, 10.334]], "sites_fractional": [["O", 0.4651, 0.1251, 0.4093], ["Hf", 0.4737, 0.5056, 0.9429], ["O", 0.6625, 0.6437, 0.7171], ["O", 0.4988, 0.3967, 0.7581], ["Hf", 0.6275, 0.2678, 0.8029], ["O", 0.6577, 0.1428, 0.9482], ["O", 0.7237, 0.1318, 0.2077], ["O", 0.9773, 0.0811, 0.1353], ["Hf", 0.5468, 0.7813, 0.7658], ["O", 0.1272, 0.9174, 0.0831], ["Hf", 0.3305, 0.8201, 0.5079], ["Hf", 0.827, 0.5513, 0.7271], ["O", 0.4005, 0.8756, 0.3324], ["O", 0.9412, 0.6804, 0.6394], ["Sc", 0.6748, 0.2768, 0.1136], ["Hf", 0.6628, 0.9721, 0.2678], ["O", 0.7953, 0.8923, 0.1411], ["Hf", 0.3091, 0.9898, 0.1928], ["O", 0.227, 0.2425, 0.4755], ["O", 0.8224, 0.9138, 0.6792], ["O", 0.4548, 0.4148, 0.48], ["O", 0.1138, 0.7303, 0.8608], ["Hf", 0.0553, 0.6652, 0.474], ["O", 0.1606, 0.9951, 0.3247], ["O", 0.2377, 0.6959, 0.374], ["Sc", 0.5023, 0.048, 0.576], ["Hf", 0.0663, 0.0688, 0.9617], ["O", 0.1493, 0.9641, 0.8153], ["O", 0.6359, 0.9047, 0.8839], ["O", 0.8232, 0.6329, 0.9106], ["O", 0.0188, 0.0005, 0.5982], ["Hf", 0.1551, 0.0774, 0.4931], ["Hf", 0.0129, 0.8539, 0.72], ["O", 0.8712, 0.007, 0.3483], ["Hf", 0.8359, 0.0467, 0.544], ["O", 0.4409, 0.6262, 0.8011], ["O", 0.2949, 0.1903, 0.1958], ["Hf", 0.5253, 0.5257, 0.6319], ["O", 0.9768, 0.5155, 0.3856], ["O", 0.9456, 0.7099, 0.1192], ["O", 0.3069, 0.9994, 0.5614], ["O", 0.7793, 0.3766, 0.7726], ["O", 0.9902, 0.4889, 0.8125], ["Hf", 0.1934, 0.3465, 0.1158], ["O", 0.2526, 0.4115, 0.2985], ["O", 0.6644, 0.0027, 0.4658], ["O", 0.9235, 0.1501, 0.8632], ["O", 0.7433, 0.5603, 0.2176], ["Sc", 0.7477, 0.7106, 0.1016], ["O", 0.1694, 0.5089, 0.5305], ["Hf", 0.6398, 0.4653, 0.3445], ["Hf", 0.3198, 0.5419, 0.4196], ["O", 0.3302, 0.8073, 0.0983], ["O", 0.847, 0.3349, 0.0626], ["O", 0.3056, 0.0364, 0.9969], ["O", 0.9652, 0.197, 0.4658], ["O", 0.7829, 0.3441, 0.3042], ["O", 0.0578, 0.4789, 0.0696], ["Hf", 0.4888, 0.0282, 0.936], ["Hf", 0.0069, 0.6177, 0.9593], ["O", 0.5912, 0.3691, 0.9729], ["O", 0.119, 0.2473, 0.969], ["Sc", 0.0872, 0.3653, 0.4321], ["Hf", 0.9734, 0.8901, 0.2117], ["Hf", 0.2403, 0.8497, 0.9329], ["Hf", 0.3889, 0.2678, 0.3486], ["O", 0.9322, 0.9204, 0.8991], ["Hf", 0.7873, 0.0174, 0.844], ["O", 0.322, 0.4516, 0.0275], ["O", 0.9857, 0.7893, 0.3668], ["O", 0.1597, 0.7921, 0.5953], ["Sc", 0.9096, 0.4651, 0.2113], ["O", 0.6889, 0.4956, 0.5319], ["Sc", 0.948, 0.3302, 0.9036], ["O", 0.5518, 0.6503, 0.0423], ["O", 0.4774, 0.576, 0.2972], ["O", 0.5007, 0.8655, 0.6084], ["O", 0.4147, 0.6532, 0.5525], ["Hf", 0.897, 0.1841, 0.2738], ["Hf", 0.4622, 0.7284, 0.2051], ["O", 0.6271, 0.788, 0.2497], ["O", 0.4906, 0.1265, 0.7663], ["O", 0.0378, 0.312, 0.2456], ["O", 0.732, 0.1356, 0.6863], ["O", 0.5393, 0.3347, 0.2459], ["O", 0.5086, 0.0027, 0.1367], ["O", 0.406, 0.8757, 0.8499]]}, "run_times": ["r²SCAN and HSE06 on the channel's crystal in our DFT code (4 atoms): 11 s on 16 vCPUs (Intel Xeon).", "melt, quench and vibrations of the glass with PET-MAD, 6 runs (87 atoms): 2,039 to 2,196 s each on 4 vCPUs (AMD EPYC).", "r²SCAN relaxation of the glass in our DFT code, 6 runs (87 atoms): 123 to 295 s each on 16 vCPUs (AMD EPYC, Intel Xeon).", "levels of the glass in our DFT code, once with HSE06 and twice with dielectric-dependent PBE0, 6 runs (87 atoms): 292 to 955 s each on 16 vCPUs (AMD EPYC, Intel Xeon).", "melt and quench of the insulator on the channel with PET-MAD, 10 runs (293 atoms): 838 to 5,181 s each on 16 vCPUs (AMD EPYC, Intel Xeon).", "r²SCAN relaxation of the stack in our DFT code, 10 runs (383 atoms): 419 to 1,387 s each on 16 vCPUs (AMD EPYC, Intel Xeon)."]}